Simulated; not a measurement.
{"formula": "Y3Rh9Sn3Si2", "space_group": "P-62m", "property": "Seebeck coefficient against doping and temperature", "of": {"carriers": "electrons"}, "method": {"name": "Boltzmann equation at a constant relaxation time, on HSE06's bands with spin–orbit coupling, as our own script fitted them to its levels and r²SCAN's", "program": "The DFT code and BoltzTraP2 26.3.1", "known_error": "In our tests on five undoped semimetals at 300 K, it had the wrong sign in two, and missed the measured coefficients by 8 to 79 μV/K, while it gave another, Fe₂VAl, a false gap of about 1 eV. In later tests with the DFT code on ScAs and WSi₂, whose bands overlap by over 1 eV, it had the right signs, and missed their small coefficients by up to 7 μV/K. Our only test on a doped crystal whose bands overlap by over 0.1 eV in r²SCAN was Cu₃SbSe₄, which is really a semiconductor, and there it missed measured coefficients by up to 370 μV/K. Our checks add no k-points between the lines that a note describes, so a value can occasionally be off by several times what they show, above all where many bands cross near an edge, as in a supercell."}, "notes": ["Each mass is that of one parabolic band with as many electrons and the same conductivity or Seebeck coefficient. Those are of the electrons alone, and count the undoped crystal's own among them. The Seebeck mass is null where no such band was found.", "The values without an axis are for grains of all orientations side by side.", "While one sign of carrier conducts, the coefficient depends on how the relaxation time changes with energy, and not on its length. The second set of values has scattering in proportion to the density of states, which in doped crystals missed measurements by more, nearly always falling short, and sometimes had the wrong sign. Among undoped semimetals it had the measured sign in CoSi, NbP, NbAs, TaAs and ScAs, but on r²SCAN's bands not in Fe₂VAl.", "Doping only moves the Fermi level in the static crystal's bands, which is crude at 10²¹ per cm³. Phonon drag and polarons are left out, and whether the crystal can be so doped or so heated isn't calculated."], "caution": "Some of these results are doubtful; see the notes after them.", "values": {"net_doping_per_cm3": [1e+18, 1e+19, 1e+20, 1e+21], "seebeck_coefficient_microvolt_per_K": {"300 K": [-4, -4, -5, -10], "600 K": [-8, -8, -10, -18], "900 K": [-11, -11, -12, -23]}, "seebeck_coefficient_with_scattering_by_density_of_states_microvolt_per_K": {"300 K": [0, 0, -2, 6], "600 K": [1, 1, 2, 12], "900 K": [3, 3, 4, 14]}, "seebeck_coefficient_by_axis_microvolt_per_K": {"a": {"300 K": [4, 4, 3, -14], "600 K": [4, 3, 1, -25], "900 K": [4, 4, 1, -26]}, "c": {"300 K": [-6, -6, -7, -9], "600 K": [-11, -11, -12, -17], "900 K": [-15, -15, -16, -23]}}, "conductivity_over_relaxation_time_1e18_per_ohm_m_s": {"300 K": [140, 140, 140, 160], "600 K": [140, 140, 140, 160], "900 K": [140, 140, 150, 160]}, "conductivity_over_relaxation_time_by_axis_1e18_per_ohm_m_s": {"a": {"300 K": [39, 39, 38, 40], "600 K": [40, 40, 40, 43], "900 K": [44, 44, 43, 46]}, "c": {"300 K": [330, 330, 340, 380], "600 K": [340, 340, 340, 380], "900 K": [350, 350, 350, 380]}}, "undoped_seebeck_coefficient_microvolt_per_K": {"300 K": -4, "600 K": -8, "900 K": -11}, "undoped_seebeck_coefficient_with_scattering_by_density_of_states_microvolt_per_K": {"300 K": 0, "600 K": 1, "900 K": 2}, "undoped_seebeck_coefficient_by_axis_microvolt_per_K": {"a": {"300 K": 4, "600 K": 4, "900 K": 4}, "c": {"300 K": -6, "600 K": -11, "900 K": -15}}, "undoped_conductivity_over_relaxation_time_1e18_per_ohm_m_s": {"300 K": 140, "600 K": 140, "900 K": 140}, "undoped_conductivity_over_relaxation_time_by_axis_1e18_per_ohm_m_s": {"a": {"300 K": 39, "600 K": 40, "900 K": 44}, "c": {"300 K": 330, "600 K": 340, "900 K": 350}}, "undoped_carriers_of_each_sign_per_cm3": {"300 K": 4e+21, "600 K": 4e+21, "900 K": 4.1e+21}, "fermi_level_above_the_conduction_band_bottom_eV": {"300 K": [1.12, 1.12, 1.13, 1.25], "600 K": [1.12, 1.12, 1.13, 1.24], "900 K": [1.11, 1.12, 1.13, 1.22]}, "conductivity_mass_in_electron_masses": {"300 K": [1.1, 1.1, 1.2, 1.2], "600 K": [1.1, 1.1, 1.1, 1.2], "900 K": [1.1, 1.1, 1.1, 1.2]}, "seebeck_mass_in_electron_masses": {"300 K": [null, null, null, 0.78], "600 K": [0.37, 0.37, 0.4, 0.77], "900 K": [0.45, 0.45, 0.48, 0.74]}, "highest_power_factor_over_relaxation_time_1e10_W_per_m_K2_s": {"300 K": 1.5, "600 K": 5.3, "900 K": 8.7}, "doping_at_that_power_factor_per_cm3": {"300 K": 1e+21, "600 K": 1e+21, "900 K": 1e+21}, "seebeck_coefficient_at_that_power_factor_microvolt_per_K": {"300 K": -10, "600 K": -18, "900 K": -23}, "overlap_of_these_bands_eV": 2.21}, "structure": {"cell": {"a": 9.755, "c": 3.484}, "sites": [["Y", "3f", 0.3989, 0, 0], ["Rh", "3g", 0.1636, 0, 0.5], ["Rh", "6k", 0.1847, 0.7018, 0.5], ["Sn", "3f", 0.7596, 0, 0], ["Si", "2c", "1/3", "2/3", 0]], "relaxed_in": "r²SCAN", "starting_structure": "a calculated one from the Materials Cloud three-dimensional crystals database, as copied in the data set Massive Atomic Diversity"}, "ground_state": {"method": "r²SCAN", "program": "dft", "energy_above_hull_meV_per_atom": 0, "magnetic_order": "none"}, "notes_on_the_results": {"notes": ["The bands are r²SCAN's, corrected by a fit to HSE06's own levels at 60 k-points. Near the edges the fit misses a point that is left out of it by about 22 meV, on average.", "The bands have an overlap of 2.21 eV, against an overlap of 1.65 eV in r²SCAN with spin–orbit coupling. A narrow gap or an overlap can change much with the method, and these results with it. HSE06 was made self-consistent on a thin k-mesh, which can widen a narrow gap by about 0.05 eV.", "Within 0.3 eV of their bottom, the conduction bands have minima at A (one valley) and at a point near k = (0.33, 0.33, 0.48) (4 valleys, in one spin–orbit branch, 0.17 eV higher). Here k is in the reciprocal axes of the conventional cell. Valleys with a barrier of under 15 meV between them count as one. Where the coupling parts the spins, a valley that is named for a point may lie beside it. Where two bands cross, the interpolation can make the crossing look like a valley.", "The sums count the calculated bands' states within 1.2 eV of the band edges, with BoltzTraP2's limit on the Fermi function's argument (fd._FD_XMAX) set to 60. For the second set, our script finds the mean squared velocity at each energy in bins of 0.005 meV, on up to eight randomly shifted k-meshes.", "BoltzTraP2 interpolated the bands from 1,469 k-points that symmetry leaves distinct, and misses further points in and around the overlap by about 2 meV. The crystal's lattice planes lie up to 8.4 Å apart, so each k-point near a band edge was put on a line of 16 across the zone, at right angles to those planes. As a check, the sums were repeated with lines of half as many, and on a coarser mesh of the interpolated bands, each time with other random shifts. That changes the given tables of Seebeck coefficients and conductivities by 2% or less, with a coefficient's size taken as at least 86 μV/K and at most 500.", "If the real crystal has a gap, even HSE06 may leave it too narrow or closed, since the structure was relaxed without one, which can move the bonds that set it.", "The undoped crystal's own electrons and holes change the coefficient by 10 μV/K or more up to 10²¹ per cm³ at 300 K, up to 10²¹ at 600 K and up to 10²¹ at 900 K, and the second set's often at heavier doping and lower temperature too. Those values hang on the overlap, and on giving electrons and holes the same relaxation time.", "The undoped values hang on the overlap, and the coefficient above all on the assumption that electrons and holes have the same relaxation time. At 600 and 900 K the two sets disagree even in its sign, so the bands alone don't settle it.", "The highest power factor is sought among the dopings of 10¹⁷ to 10²¹ per cm³ that give the coefficient the carriers' own sign, and leave the Fermi level within 0.5 eV of the overlap. At 300, 600 and 900 K it is still rising at one of those limits. At 300, 600 and 900 K its coefficient is under 100 μV/K in size, so the carriers' own conduction of heat would leave a poor thermoelectric."]}, "run_times": {"this_property": ["r²SCAN+SOC single point with band energies, 17 runs (17 atoms, 300 k-points): from 45 s (bands at 4 k-points) to 2.1 min (bands at 63 k-points) on 16 vCPUs, summing to 26 min.", "Gaussian-process model of a hybrid's correction to the bands, 5 runs: 2 to 3 s each on 4 vCPUs (AMD EPYC), summing to 11 s.", "HSE06+SOC single point with band energies, 9 runs (17 atoms, 20 k-points, bands at 6 k-points, light settings): 3.2 to 3.8 min each on 32 vCPUs (AMD EPYC), summing to 32 min.", "r²SCAN+SOC single point with band energies, 14 runs (17 atoms, 300 k-points): from 2.3 min to 6.3 min (both of those: bands at 61 k-points) on 16 vCPUs (Intel Xeon), summing to 54 min.", "BoltzTraP2, band interpolation and Boltzmann transport, 3 runs (17 atoms, 70 bands): from 2.5 min to 5.6 min (both of those: 1,469 irreducible k-points) on 4 vCPUs (AMD EPYC), summing to 12 min.", "BoltzTraP2, band interpolation and search for valleys (17 atoms, 70 bands, 616 irreducible k-points): 22 s on 4 vCPUs (Intel Xeon).", "Together these used 39 vCPU-hours."]}}